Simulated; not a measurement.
{"formula": "C2H6ClCuN7", "space_group": "P2_1/c", "property": "refractive index and optical absorption", "method": {"name": "r²SCAN+rVV10 by independent particles, moved to HSE06's gap, without excitons, local fields, phonons or spin–orbit coupling", "program": "dft", "known_error": "We have no test on magnets, and in our tests on 54 other crystals with direct gaps over 1.2 eV, it missed the refractive index measured below the gap by 3% on average."}, "notes": ["The onsets share the error of HSE06's gap. In our tests on 44 magnetic insulators of 3d metals, HSE06 missed the measured gap, mostly an edge of absorption, by 0.7 eV on average, and was usually too wide.", "The remaining notes are on the crystal's structure and ground state.", "r²SCAN makes azides too stable beside N₂. So an azide can seem stable though the real one would release energy by giving off N₂.", "Without a U, the gap in r²SCAN+rVV10 of a compound with moments on an open d shell can be several times too narrow.", "r²SCAN+rVV10 can choose the wrong magnetic order, or give one to a crystal that really has none."], "caution": "Some of these results are doubtful; see the notes after them.", "values": {"refractive_index_at_long_wavelengths": 1.85, "electronic_permittivity": 3.44, "refractive_index_at_589_nm": 1.92, "refractive_index_at_589_nm_by_polarisation": {"at 7° from a": 1.7, "along b": 1.74, "nearly perpendicular to the ab plane": 2.28}, "birefringence_at_long_wavelengths": 0.502, "birefringence_at_589_nm": 0.572, "abbe_number": null, "onset_of_direct_absorption_at_1_per_μm_eV": 2.8, "onset_above_band_gap_eV": 0.06, "onset_of_direct_absorption_at_10_per_μm_eV": 3.37, "direct_absorption_at_589_nm_per_μm": 0, "efficiency_of_an_ideal_solar_cell_0.5_μm_thick_by_direct_absorption_percent": 4.7}, "structure": {"cell": {"a": 5.421, "b": 11.106, "c": 12.211, "beta": 107.19}, "sites": [["Cu", "4e", 0.2469, 0.0697, 0.0067], ["C", "4e", 0.2141, 0.1317, 0.5433], ["C", "4e", 0.4261, 0.1799, 0.4994], ["N", "4e", 0.1244, 0.5613, 0.5928], ["N", "4e", 0.1712, 0.5422, 0.6946], ["N", "4e", 0.2205, 0.5253, 0.7911], ["N", "4e", 0.2504, 0.6671, 0.2114], ["N", "4e", 0.3423, 0.2127, 0.9272], ["N", "4e", 0.3265, 0.6139, 0.2962], ["N", "4e", 0.3987, 0.5583, 0.3837], ["H", "4e", 0.0379, 0.1145, 0.4741], ["H", "4e", 0.1914, 0.235, 0.8577], ["H", "4e", 0.2763, 0.0513, 0.5951], ["H", "4e", 0.4035, 0.7026, 0.9304], ["H", "4e", 0.4899, 0.1855, 0.897], ["H", "4e", 0.4791, 0.1082, 0.4491], ["Cl", "4e", 0.1254, 0.2394, 0.6367]], "relaxed_in": "r²SCAN+rVV10", "starting_structure": "a measured one from the Crystallography Open Database"}, "ground_state": {"method": "r²SCAN+rVV10", "program": "dft", "energy_above_hull_meV_per_atom": 399, "magnetic_order": "antiferromagnetic"}, "notes_on_the_results": {"notes": ["Every transition is moved up by 1.63 eV, which makes the least direct gap 2.75 eV, as in HSE06. That is also its band gap, to within 0.02 eV.", "The transition across r²SCAN+rVV10's least direct gap is forbidden or nearly so: its Kane energy 2|p|²/m is under 0.01 eV. No transition at that point up to 3.0 eV higher has a mean Kane energy of 1 eV.", "Some polarisation reaches 1 per μm at 2.78 eV, and at 3.36 eV all of them do, a spread of 0.58 eV. The first polarisation lies along b and the last along b, 0° apart. In between, the strongest absorption falls back to 0.01 per μm, at 3.22 eV.", "Up to 10 eV, the mean ε₂, smoothed by 0.1 eV, has 5 peaks, of which the lowest in energy and the most prominent are 2.2 at 3.6 eV, 1.6 at 4.6 eV, 3.5 at 6.9 eV and 5.8 at 7.6 eV.", "The mean index rises by 0.0695 from 656 to 486 nm, for an Abbe number of 13.3, which doesn't count, since the crystal absorbs at or near those wavelengths.", "Sunlight (AM1.5G) offers 3.6 mA/cm² above the band gap of 2.74 eV, of which a film 500 nm thick on a mirror, with no reflection at its front, absorbs 2.1. With only the radiative loss of a perfect absorber with that gap, a film's efficiency would be 4.7%. That is as uncertain as the absorption near the edge.", "The shift exceeds the gap that it corrects, so the strength of the absorption near the edge is uncertain. Where that absorption is strong, the index is uncertain too, even at long wavelengths. In a magnet one shift for all transitions is crude, and those within an ion's own shell, which colour many such crystals, are missing. Local fields would lower the index and the absorption most for light polarised perpendicular to its chains.", "The remaining notes are on the crystal's structure and ground state.", "Its volume ends 8% smaller than in the measured structure from which it began. The calculation leaves out thermal and zero-point expansion."]}, "run_times": {"this_property": ["HSE06 single point (136 atoms, 4 k-points, spin-polarised): 82 s on 32 vCPUs (AMD EPYC).", "r²SCAN+rVV10 single point with independent-particle optics (136 atoms, 36 k-points, 634 bands, k·p interpolation between the k-points, spin-polarised): 6.3 min on 16 vCPUs (AMD EPYC).", "r²SCAN+rVV10 single point with independent-particle optics (136 atoms, 36 k-points, 1 k-point for the optics, 162 empty bands, spin-polarised): 5.0 min on 16 vCPUs (AMD EPYC).", "Together these used 3.7 vCPU-hours."]}}